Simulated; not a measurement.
{"formula": "Na2UNp2Se6", "space_group": "C2/m", "property": "a calculation that gave no result", "of": {"calculation": "an absorption spectrum", "settings": {"gap": "HSE06", "wavelength": 589, "thickness": 500}}, "method": {"name": "an absorption spectrum, for the crystal as relaxed in r²SCAN+rVV10", "program": "dft"}, "notes": ["The remaining notes are on the crystal's structure and ground state.", "A partly filled 5f shell has several states in r²SCAN, and a calculation can end in one that is up to 0.1 eV per atom above the lowest, with another gap and another ranking of the magnetic orders.", "The ground state's moments on uranium and neptunium are the spins alone, without the orbital moments that spin–orbit coupling brings. The real moments on uranium and neptunium, and their order, may be quite different, or they may vanish.", "r²SCAN+rVV10 can choose the wrong magnetic order, or give one to a crystal that really has none."], "caution": "The crystal's structure or ground state is in some doubt; see the notes after the results.", "structure": {"cell": {"a": 7.304, "b": 12.624, "c": 7.208, "beta": 109.7}, "sites": [["Na", "4g", 0, 0.1689, 0], ["U", "2c", 0, 0, 0.5], ["Np", "4h", 0, 0.3343, 0.5], ["Se", "4i", 0.2451, 0, 0.2665], ["Se", "8j", 0.2407, 0.1649, 0.7334]], "relaxed_in": "r²SCAN+rVV10", "starting_structure": "a calculated one from the Alexandria database"}, "ground_state": {"method": "r²SCAN+rVV10", "program": "dft", "energy_above_hull_meV_per_atom": 20, "magnetic_order": "ferromagnetic", "kind_of_order_is_decided_in_this_method": false}, "notes_on_the_results": {"notes": ["The electrons settled in another state when the spectrum was calculated.", "The remaining notes are on the crystal's structure and ground state.", "The magnetic order is undecided, since an order that lay near or below parallel spins in rougher runs has no final run on this structure.", "A distortion to a lower symmetry strains the crystal by up to 0.2% and shifts atoms by up to 0.01 Å, which is averaged out in the structure that is given.", "In r²SCAN+rVV10, a gap as narrow as this crystal's is often half the real one, or less."]}, "run_times": {"this_calculation": ["r²SCAN+rVV10 single point with independent-particle optics, with its SCF unconverged, 2 runs (11 atoms, 5×5×5 k-mesh, 92 empty bands, spin-polarised): 7.4 to 12 min each on 16 vCPUs (Intel Xeon).", "r²SCAN+rVV10 single point with independent-particle optics (11 atoms, 5×5×5 k-mesh, 92 empty bands, k·p interpolation between the k-points, spin-polarised): 20 min on 32 vCPUs (Intel Xeon).", "Together these used 16 vCPU-hours."]}}